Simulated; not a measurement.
{"formula": "Hf3Pd2Zn", "space_group": "P4mm", "property": "magnetic moments under pressure", "method": {"name": "r²SCAN, from cells of slightly less and more volume with the shape and atoms relaxed, at 0 K", "program": "dft", "known_error": "In our tests of r²SCAN on three strongly magnetic metals, the net moment's fall with pressure was within 12% of the measured one in two of them, but three times too small in YFe₂, and in 29 crystals whose d ln m/d ln V was 1 or more, another meta-GGA found no magnetic order in half, and typically differed by a factor of two in the rest."}, "notes": ["The values leave out spin–orbit coupling.", "The remaining notes are on the crystal's structure and ground state.", "r²SCAN can give a metal moments that are too large, or that the real one lacks, and can choose the wrong order."], "caution": "The crystal's structure or ground state is in some doubt; see the notes after the results.", "values": {"log_moment_slope_with_log_volume": 0.99, "hydrostatic_bulk_modulus_GPa": 143}, "structure": {"cell": {"a": 3.275, "c": 10.049}, "sites": [["Hf", "1a", 0, 0, 0], ["Hf", "1a", 0, 0, 0.3414], ["Hf", "1b", 0.5, 0.5, 0.5408], ["Pd", "1a", 0, 0, 0.7038], ["Pd", "1b", 0.5, 0.5, 0.167], ["Zn", "1b", 0.5, 0.5, 0.8364]], "relaxed_in": "r²SCAN", "starting_structure": "a calculated one from the Open Quantum Materials Database"}, "ground_state": {"method": "r²SCAN", "program": "dft", "energy_above_hull_meV_per_atom": 43, "magnetic_order": "ferromagnetic", "kind_of_order_is_decided_in_this_method": false}, "notes_on_the_results": {"notes": ["With 2% less and more volume (steps of 0.02 in ln V), and the shape and atoms relaxed, in the same magnetic order, the pressure changes by +2.98 and −2.74 GPa, which is a bulk modulus of 143 GPa. Each 1% of volume changes a by 0.32% and c by 0.35%.", "The integral of the spin density's size, which is 0.11 μB per atom, changes by −1.97% when squeezed and by +1.98% when stretched, so d ln m/d ln V is 0.99. The net moment changes by −0.013 and +0.014 μB per formula unit.", "The remaining notes are on the crystal's structure and ground state.", "The magnetic order is undecided, since the lowest states are too close to rank with confidence."]}, "run_times": {"this_property": ["r²SCAN relaxation in a fixed cell, 5 runs (6 atoms, 864 k-points, spin-polarised): from 22 s (2 steps) to 42 s (5 steps) on 16 vCPUs, summing to 2.7 min."]}}